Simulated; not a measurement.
{"material": "amorphous Si₇₄Zn₂₆ oxide", "family": "silicate glasses and oxynitrides", "design": {"base": "Si", "second": "Zn", "second_percent": 26, "third": null, "third_percent": 0, "fourth": null, "fourth_percent": 0, "nitrogen": 0}, "nominal_atomic_percent": {"O": 63.5, "Si": 27.01, "Zn": 9.49}, "method": "One cell of this glass, which learned potentials quenched from the melt and DFT then relaxed. One cell's values scatter about the glass's. Springs kept the hot anions from pairing. So fast a quench leaves more disorder than a real glass has, and the composition may really crystallise or unmix. VASP then calculated the cells in r²SCAN+rVV10 at one k-point, without spin. A cell counts as relaxed if no force is over 0.15 eV/Å. A learned potential proposes how the ions follow a strain or a field, and directions in which it slides are pinned. That can leave one cell's modulus a fifth too high. The moduli are Voigt's averages, an upper bound. Neighbours are counted within 1.32 times the cation's usual distance to its three nearest anions, and their means are over the cations. The mean bond length averages each kind of bond's median. The formation energy is from the elements' crystals and molecules, whose runs had their own cutoff and k-meshes, with no correction. The electrons' responses are plain r²SCAN's. The spectrum is of independent electrons on a finer mesh, with the empty bands raised by HSE06's shift. Tauc's line is fitted where α is 30,000 to 200,000 per cm, and no gap is given where it ends well below the cells' lowest transitions. The index is at 633 nm, from ε∞ in a finite field, with that spectrum's dispersion.", "check_against_measurements": {"summary": "Against measurements on dense films and bulk glasses of oxides and oxynitrides, this method's mean error, and its root-mean-square error in a change, were: density 1% low and 5% (45 cases); Young's modulus 18% low and 21% (29 cases); index 1% high and 3% (34 cases); dielectric constant κ 3% low and 37% (76 cases); Tauc gap 13% low and 23% (31 cases, and 1 with no value). Over amorphous materials of all sorts, they were 1% high and 2% for 50 bond lengths, and 1% high and 13% for 53 coordination numbers. No formation energy or thermal conductivity was compared.", "properties": {"density": {"bar": "met", "least_change_taken_as_resolved": "12%"}, "Young's modulus": {"bar": "missed, with an error in a change of 21% (23% among films), against a bar of 11% and 64% for predicting no change", "least_change_taken_as_resolved": "26%"}, "refractive index": {"bar": "missed, with an error in a change of 4.1% among films, against a bar of 3.5% and 19% for predicting no change", "least_change_taken_as_resolved": "7%"}, "dielectric constant κ": {"bar": "missed, with an error in a change of 37% (45% among films), against a bar of 15% and 90% for predicting no change", "least_change_taken_as_resolved": "57%"}, "Tauc gap": {"bar": "missed, with an error in a change of 23%, against a bar of 9% and 39% for predicting no change", "least_change_taken_as_resolved": "26%"}, "mean bond length": {"bar": "missed, with an error in a change of 2.7% among films, against a bar of 2% and 22% for predicting no change", "least_change_taken_as_resolved": "4%"}, "mean coordination number": {"bar": "missed, with an error in a change of 13% (15% among films), against a bar of 10% and 69% for predicting no change", "least_change_taken_as_resolved": "17%"}}}, "atoms_in_the_cell": {"O": 64, "Si": 27, "Zn": 10}, "density_g_per_cm3": 2.571, "youngs_modulus_gpa": 45.417, "mean_coordination": 3.865, "mean_bond_length_angstrom": 1.7, "formation_energy_ev_per_atom": -2.625, "static_dielectric_constant": 4.639, "refractive_index": 1.504, "tauc_gap_ev": 5.247, "bulk_modulus_gpa": 26.089, "shear_modulus_gpa": 18.77, "electronic_dielectric_constant": 2.232, "hse06_gap_between_levels_at_gamma_ev": 4.804, "failures": [], "structure_from_the_learned_potential": {"cubic_cell_side_angstrom": 11.669, "positions_angstrom": {"O": [[3.779, 1.375, 11.094], [10.428, 2.676, 1.509], [5.172, 5.354, 7.13], [2.99, 7.562, 11.569], [1.838, 10.025, 7.463], [2.879, 8.525, 4.198], [3.908, 6.028, 9.595], [8.062, 1.002, 4.374], [6.786, 1.179, 6.751], [8.338, 5.481, 3.643], [4.099, 10.673, 3.336], [10.905, 5.991, 3.972], [2.007, 1.784, 4.751], [3.037, 9.472, 9.734], [9.804, 1.218, 11.038], [3.725, 6.089, 5.012], [10.446, 3.342, 4.203], [3.692, 2.976, 9.02], [2.129, 9.672, 1.909], [5.715, 1.278, 9.259], [7.062, 5.593, 10.126], [8.292, 3.327, 11.664], [4.388, 7.024, 2.702], [0.876, 4.605, 5.484], [1.743, 11.435, 11.664], [6.721, 7.868, 1.795], [10.128, 3.004, 9.158], [11.347, 4.92, 7.757], [11.666, 4.849, 10.462], [3.793, 3.585, 5.63], [11.656, 1.139, 3.352], [3.449, 7.891, 7.645], [5.448, 8.109, 4.907], [8.334, 1.121, 8.866], [6.099, 0.651, 2.699], [1.416, 3.033, 7.606], [7.9, 7.433, 8.336], [1.627, 7.279, 9.382], [9.527, 7.558, 2.418], [8.877, 7.486, 10.84], [6.322, 5.224, 2.058], [3.293, 1.356, 6.956], [1.598, 10.869, 4.18], [0.117, 0.403, 5.999], [2.974, 4.888, 0.228], [0.668, 3.866, 2.893], [1.98, 1.003, 9.235], [8.526, 10.874, 6.278], [9.372, 5.406, 9.245], [11.318, 10.433, 1.472], [7.278, 3.09, 3.034], [5.181, 6.32, 0.229], [4.549, 1.307, 4.618], [1.216, 2.271, 11.473], [7.043, 3.335, 8.314], [6.169, 10.989, 4.992], [5.475, 3.523, 10.697], [4.552, 10.228, 7.592], [10.775, 0.407, 8.566], [9.103, 7.622, 5.047], [0.883, 9.044, 11.308], [2.267, 5.499, 7.525], [8.367, 1.179, 1.633], [5.98, 4.739, 4.668]], "Si": [[6.992, 4.613, 3.451], [2.609, 2.126, 8.194], [3.212, 9.493, 8.086], [4.132, 7.46, 4.26], [6.934, 1.725, 8.272], [1.079, 4.531, 7.072], [2.106, 8.377, 10.494], [2.16, 1.141, 10.954], [2.841, 6.651, 8.471], [4.72, 2.254, 10.111], [7.47, 1.488, 2.936], [11.216, 2.629, 2.901], [2.656, 9.921, 3.411], [9.213, 2.117, 0.596], [4.688, 4.958, 5.688], [8.287, 6.598, 9.652], [5.177, 0.04, 3.873], [7.434, 0.177, 5.649], [3.682, 6.131, 11.261], [11.586, 4.549, 4.205], [9.43, 6.666, 3.821], [5.616, 6.743, 1.738], [3.421, 2.04, 5.48], [1.087, 10.201, 0.774], [10.769, 4.558, 9.228], [9.835, 1.401, 9.423], [0.904, 0.602, 4.601]], "Zn": [[5.259, 9.368, 6.185], [10.116, 11.642, 6.706], [8.413, 7.509, 6.663], [10.499, 8.997, 2.026], [0.865, 11.465, 7.972], [1.378, 4.112, 11.45], [8.214, 7.598, 0.823], [5.628, 4.831, 8.862], [8.157, 3.806, 9.775], [6.577, 4.478, 0.204]]}}, "structure_relaxed_by_dft": {"cubic_cell_side_angstrom": 11.631, "positions_angstrom": {"O": [[3.774, 1.382, 11.077], [10.4, 2.695, 1.485], [5.149, 5.356, 7.13], [2.944, 7.54, 11.535], [1.853, 10.002, 7.406], [2.85, 8.487, 4.211], [3.883, 6.001, 9.582], [8.034, 0.97, 4.357], [6.747, 1.158, 6.717], [8.335, 5.447, 3.635], [4.068, 10.615, 3.298], [10.897, 5.984, 3.94], [1.99, 1.783, 4.743], [3.014, 9.451, 9.697], [9.776, 1.21, 10.993], [3.691, 6.051, 5.008], [10.436, 3.335, 4.18], [3.694, 2.97, 8.996], [2.074, 9.599, 1.912], [5.71, 1.273, 9.239], [7.045, 5.589, 10.106], [8.266, 3.319, 11.615], [4.348, 6.992, 2.699], [0.903, 4.577, 5.447], [1.762, 11.388, 0.009], [6.692, 7.866, 1.822], [10.117, 2.995, 9.111], [11.315, 4.92, 7.716], [0.014, 4.832, 10.426], [3.802, 3.555, 5.64], [11.619, 1.128, 3.315], [3.459, 7.867, 7.621], [5.429, 8.06, 4.893], [8.324, 1.119, 8.804], [6.076, 0.631, 2.67], [1.41, 3.019, 7.589], [7.864, 7.423, 8.3], [1.609, 7.26, 9.33], [9.495, 7.533, 2.389], [8.869, 7.481, 10.806], [6.306, 5.22, 2.064], [3.278, 1.33, 6.944], [1.58, 10.828, 4.175], [0.09, 0.401, 5.977], [2.96, 4.87, 0.263], [0.694, 3.855, 2.847], [1.973, 1.008, 9.228], [8.478, 10.797, 6.263], [9.345, 5.399, 9.208], [11.253, 10.443, 1.452], [7.246, 3.072, 3.029], [5.159, 6.325, 0.234], [4.528, 1.279, 4.596], [1.209, 2.264, 11.474], [7.019, 3.33, 8.261], [6.134, 10.919, 4.961], [5.472, 3.526, 10.675], [4.568, 10.205, 7.576], [10.757, 0.388, 8.533], [9.087, 7.617, 5.014], [0.844, 9.024, 11.253], [2.277, 5.471, 7.493], [8.358, 1.17, 1.628], [5.968, 4.736, 4.671]], "Si": [[6.977, 4.599, 3.452], [2.605, 2.119, 8.179], [3.218, 9.47, 8.053], [4.099, 7.421, 4.258], [6.914, 1.717, 8.231], [1.082, 4.513, 7.037], [2.074, 8.357, 10.449], [2.156, 1.141, 10.94], [2.839, 6.626, 8.439], [4.719, 2.253, 10.092], [7.446, 1.471, 2.922], [11.194, 2.623, 2.871], [2.622, 9.87, 3.402], [9.188, 2.113, 0.586], [4.675, 4.941, 5.688], [8.266, 6.596, 9.618], [5.149, 0.015, 3.838], [7.394, 0.146, 5.625], [3.658, 6.115, 11.246], [11.578, 4.543, 4.166], [9.415, 6.648, 3.791], [5.592, 6.735, 1.748], [3.41, 2.018, 5.466], [1.061, 10.169, 0.769], [10.742, 4.553, 9.19], [9.82, 1.395, 9.381], [0.887, 0.602, 4.582]], "Zn": [[5.248, 9.335, 6.155], [10.057, 11.591, 6.698], [8.396, 7.499, 6.629], [10.46, 8.99, 2.033], [0.873, 11.434, 7.929], [1.334, 4.11, 11.512], [8.166, 7.604, 0.814], [5.604, 4.829, 8.855], [8.125, 3.792, 9.73], [6.581, 4.485, 0.22]]}}, "run_times": ["melt and quench on the learned potential PET-MAD-S 1.6 (with VASP's single points, to correct its pressure), 6 runs (99 to 101 atoms): 4,960 to 6,015 s each on 4 vCPUs (AMD EPYC).", "r²SCAN+rVV10 relaxation in VASP, 6 runs (99 to 101 atoms): 447 to 1,462 s each on 16 vCPUs (AMD EPYC, Intel Xeon).", "r²SCAN response to a field in VASP, 4 runs (99 to 101 atoms): 1,060 to 5,368 s each on 16 vCPUs (AMD EPYC).", "r²SCAN response to a field in VASP (again, by damped steps, as the Born charges had missed their sum rule), 2 runs (99 to 101 atoms): 1,561 to 2,562 s each on 16 vCPUs (AMD EPYC).", "r²SCAN+rVV10 force constants in VASP, 4 runs (99 to 101 atoms): 741 to 1,392 s each on 16 vCPUs (AMD EPYC).", "r²SCAN+rVV10 elastic constants in VASP, 6 runs (99 to 101 atoms): 1,453 to 2,262 s each on 16 vCPUs (AMD EPYC, Intel Xeon).", "HSE06 levels in VASP, 4 runs (99 to 101 atoms): 126 to 217 s each on 16 vCPUs (AMD EPYC, Intel Xeon).", "r²SCAN optical spectrum in VASP, 4 runs (99 to 101 atoms): 354 to 924 s each on 16 vCPUs (AMD EPYC, Intel Xeon)."]}